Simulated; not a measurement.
{"formula": "Rb3NbPo4", "space_group": "I-43m", "property": "Bader charges", "method": {"name": "r²SCAN+rVV10, with Bader's analysis of the density", "program": "our DFT code", "known_error": "In our tests on over 100 crystals, our DFT code's and VASP's mean charges of an element differed by 0.01 e in the median, and by about 0.3 e at most, in perchlorates, where our DFT code's match a calculation with all the electrons."}, "notes": ["A Bader charge is not an oxidation state: in a salt it's usually smaller, and in an alloy it also counts how the atoms share the space.", "Our own script averages the atoms' charges, and gives any maximum of the density on a bond between two like atoms of a non-metal or metalloid to those atoms.", "The values leave out spin–orbit coupling.", "The remaining notes are on the crystal's structure and ground state.", "Nearly all the compounds of Po from which the hull is built are copies of like elements' compounds, so a missing competing phase is likelier than usual.", "The ground state's two gaps alone don't show whether spin–orbit coupling has inverted the bands.", "Without spin–orbit coupling, the gap in r²SCAN+rVV10 of a compound of Pb, Bi or Po can be far wider than the real one, as it is in PbTe and Bi₂Te₃.", "With spin–orbit coupling a gap in r²SCAN+rVV10 is usually too narrow, unless the bands are inverted, so it needn't be nearer the real one than the gap without."], "values": {"mean_charges_e": {"Rb": 0.77, "Nb": 1.24, "Po": -0.89}, "mean_basin_volumes_Å3": {"Rb": 31.2, "Nb": 20.1, "Po": 59.0}}, "structure": {"cell": {"a": 8.878}, "sites": [["Rb", "6b", 0, 0.5, 0.5], ["Nb", "2a", 0, 0, 0], ["Po", "8c", 0.1769, 0.1769, 0.1769]], "relaxed_in": "r²SCAN+rVV10", "starting_structure": "a guess, made by putting other elements into another crystal's structure, with its cell estimated from like compounds, by learned potentials and a fit to DFT's volumes"}, "ground_state": {"method": "r²SCAN+rVV10", "program": "our DFT code", "energy_above_hull_meV_per_atom": 31, "magnetic_order": "none"}, "run_times": {"this_property": ["Our DFT code, r²SCAN+rVV10 single point with Bader charges (8 atoms, 5×5×5 k-mesh): 43 s on 4 vCPUs (Intel Xeon)."]}}